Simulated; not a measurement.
{"formula": "NbB", "space_group": "Cmcm", "property": "the elastic constants, and the bulk, shear and Young's moduli, in a hybrid", "method": {"name": "small strains in a hybrid, starting from the crystal as relaxed in PBE0", "program": "dft", "run_in": "PBE0", "as_run": ["The DFT code strained the relaxed crystal in PBE0. Its stresses are corrected for a coarse k-mesh by runs of r²SCAN. r²SCAN has next to no gap there, so that correction is rough. With unscreened exchange a metal's shear constants may be further off."], "in_general": "The crystal is strained slightly along each independent direction, in the hybrid that relaxed it and its own magnetic order. Each cell's atoms are relaxed on a coarse k-mesh, and r²SCAN's change of stress on a fine one corrects for that, except in a magnetic or correlated insulator, or where a strain nearly closes r²SCAN's gap. The moduli are Hill's means at 0 K. The DFT code relaxes the crystal and each strained cell's atoms, and gives the stresses. Our own scripts combine them and fit the constants."}, "caution": "Some of these results are doubtful; see the notes after them.", "values": {"bulk_modulus_in_GPa": 288, "shear_modulus_in_GPa": 225, "Young's_modulus_in_GPa": 536}, "structure": {"cell": {"a": 3.278, "b": 8.706, "c": 3.157}, "sites": [["Nb", "4c", 0, 0.1452, 0.25], ["B", "4c", 0, 0.441, 0.25]], "relaxed_in": "PBE0", "starting_structure": "a measured one from the Crystallography Open Database"}, "notes_on_the_results": {"notes": ["The DFT code strained the relaxed crystal in PBE0. Its stresses are corrected for a coarse k-mesh by runs of r²SCAN. r²SCAN has next to no gap there, so that correction is rough. With unscreened exchange a metal's shear constants may be further off.", "Elastic constants in GPa (atoms relaxed under strains of about 2%, x along a and y in the plane of a and b): C₁₁ = 534, C₁₂ = 145, C₁₃ = 177, C₂₂ = 577, C₂₃ = 127, C₃₃ = 584, C₄₄ = 214, C₅₅ = 273, C₆₆ = 231.", "A polycrystal, by Hill's mean: bulk modulus 288 GPa, shear modulus 225 GPa, Young's modulus 536 GPa, Poisson's ratio 0.19.", "With 768 k-points on the coarse mesh in place of 600, the bulk and shear moduli are 288 and 225 GPa, and single strains' stiffnesses move by up to 2%.", "Held at the hybrid's lattice and not its own, and with its atoms relaxed, r²SCAN gives a bulk modulus of 289 GPa and a shear modulus of 218 GPa."], "on_the_method": {"caveats": ["With 768 k-points on the coarse mesh in place of 600, the bulk and shear moduli are 288 and 225 GPa, and single strains' stiffnesses move by up to 2%."]}}, "run_times": {"this_calculation": ["r²SCAN relaxation in a fixed cell for the elastic constants, 7 runs (4 atoms, 11,132 k-points): from 30 s (4 steps) to 1.9 min (5 steps) on 16 vCPUs (AMD EPYC), summing to 7.2 min.", "PBE0 relaxation in a fixed cell for the elastic constants, 6 runs (4 atoms, 600 k-points): from 89 s (3 steps) to 2.8 min (4 steps) on 16 vCPUs, summing to 11 min.", "r²SCAN single point for the elastic constants, 12 runs (4 atoms): from 3 s (600 k-points) to 10 s (768 k-points) on 4 vCPUs, summing to 43 s.", "r²SCAN single point for the elastic constants, 6 runs (4 atoms, 11,132 k-points): 8 to 20 s each on 16 vCPUs, summing to 68 s.", "PBE0 single point for the elastic constants, 6 runs (4 atoms, 768 k-points): 36 to 76 s each on 16 vCPUs, summing to 5.0 min.", "Together these used 6.6 vCPU-hours."]}}